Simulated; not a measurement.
{"formula": "BaCaTe4", "space_group": "P4/nbm", "property": "point defect", "of": {"defect": "F on Te's site"}, "method": {"name": "r²SCAN+rVV10 supercell at one k-point, searched from several starting structures in PBEsol, corrected for its size, and set against HSE06's band edges", "program": "VASP 6.6.1, with our DFT code for the band edges and the permittivity, and pydefect 0.10.1 for the correction", "known_error": "Twenty donors' levels were 0.15 eV from measured ones on average, but the seven deeper than 0.1 eV were 0.4 off and the worst 1.4; formation energies were 0.5 eV off for Schottky and Frenkel pairs, nearly all in halides, and a like calculation of neutral oxygen vacancies was 0.8 eV off."}, "notes": ["Charges from +1 to −1 were calculated, in a supercell of 48 atoms whose images lie 13.0 Å apart. There, at one mean-value k-point, away from Γ, VASP relaxed ten defect structures with PBEsol, and then, with r²SCAN+rVV10, the best at each charge that the defect held. A relaxation stops, often at its first step in the second functional, once it is predicted to gain under 4 meV more in the first or 8 meV in the second, and that gain is counted. One that runs out of steps may have up to 50 meV left. The size correction (after Kumagai and Oba) uses a static permittivity of 10.6 to 14.0 by axis.", "F₂ is taken as no richer than at 1000 K and 1 bar, and all else is at 0 K.", "Only the nearest neighbours are listed, so longer bonds may be left out."], "caution": "Some of these results are doubtful; see the notes after them.", "structure": {"origin_choice": 2, "cell": {"a": 7.005, "c": 8.461}, "sites": [["Ba", "2a", 0.25, 0.25, 0], ["Ca", "2b", 0.25, 0.25, 0.5], ["Te", "8m", 0.1091, 0.8909, 0.2734]], "relaxed_in": "r²SCAN+rVV10", "starting_structure": "a calculated one from the Alexandria database"}, "values": {"host_band_gap_eV": 0.85, "stable_charges": null, "transition_levels": [{"charges": "0/-1", "above_valence_band_eV": null, "below_conduction_band_eV": null}], "formation_energy_with_fermi_level_at_valence_band_top_eV": {"0": null, "-1": 1.4}, "formation_energy_with_fermi_level_in_mid_gap_eV": null, "growth_for_these_energies": {"favours_the_defect": "most", "chemical_potentials_from_elements_at_0_K_eV": {"F": -4.53, "Te": -0.04}, "in_equilibrium_with": ["the phases into which the crystal would decompose, in its place", "solid BaTe₃ from the Materials Project", "solid CaTe from the Materials Project", "solid BaTe₂ from the Materials Project", "solid CaF₂ from the Materials Project"]}}, "ground_state": {"method": "r²SCAN+rVV10", "program": "our DFT code", "energy_above_hull_meV_per_atom": 34, "magnetic_order": "none"}, "notes_on_the_results": {"notes": ["Aligned by the mean electrostatic potential, HSE06's valence-band top lies 0.20 eV below r²SCAN+rVV10's, and its conduction-band bottom 0.20 eV above r²SCAN+rVV10's, whose gap is 0.46 eV with the supercell's settings. These values leave out spin–orbit coupling, which narrows the ground state's gap by 0.05 eV. Unless it is said below, a deep level stays put while those edges move, so its depth changes by that edge's shift.", "At a charge of −1, it has 2 Ca at 2.16 Å, where Te had 1 Te at 2.79 Å and 2 Ca at 3.31 Å (of which 1 Te is now 3.35 Å away), and lies 1.4 Å off the site.", "These energies put the crystal 34 meV per atom above its competing phases of other formulas, so it is taken as level with them, which narrows the chemical potentials' range or fixes them.", "By a count of its electrons it could be a donor, but no run at a positive charge gave a state that is counted. r²SCAN's valence band lies above HSE06's, and may cover a donor level. So any level near that band may be wrong, and a positive charge may be stable. The hole at a charge of 0 may then be deep, so that charge's energy and levels aren't settled. That charge may be the lowest in mid-gap, so the energy there isn't settled.", "These numbers aren't settled, and are only for information. The charges that came out stable are 0 and −1. With the Fermi level at the valence-band top, the formation energy came out at 1.37 eV at a charge of 0. Counted from the valence-band top, the runs put the level (0/−1) at 0.03 eV. In mid-gap the formation energy came out at 0.97 eV.", "The remaining notes are on the crystal's structure and ground state.", "In r²SCAN+rVV10, a gap as narrow as this crystal's is often half the real one, or less."]}, "run_times": {"this_property": ["Our DFT code, r²SCAN single point, 2 runs (12 atoms): 8 s (36 k-points) and 15 s (96 k-points) on 4 vCPUs.", "Our DFT code, r²SCAN single point with band energies, 3 runs (12 atoms): from 11 s (54 k-points, bands at 4 k-points) to 2.0 min (64 k-points, bands at 39 k-points) on 4 vCPUs, summing to 2.4 min.", "Our DFT code, HSE06 single point with band energies (12 atoms, 32 k-points, bands at 1 k-point): 91 s on 16 vCPUs (Intel Xeon 6975P-C).", "Our DFT code, r²SCAN DFPT Γ-point phonons, permittivity and Born charges with their ground state (12 atoms, 64 k-points, further k-points of its own for the field's response): 81 s on 16 vCPUs (AMD EPYC).", "pydefect, finite-size charge corrections, 9 runs: 2 to 3 s each on 4 vCPUs (AMD EPYC), summing to 24 s.", "Its runs, timed or not, include those on the perfect crystal, and any on an element, but not those behind its hull of competing phases."]}}